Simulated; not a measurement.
{"formula": "Na2HfSe2S", "space_group": "C2/m", "property": "relaxed structure and formation energy", "method": {"name": "r²SCAN", "program": "dft", "known_error": "On compounds other than oxides and halides in our tests, it missed measured formation enthalpies by 0.06 eV per atom and volumes by 1.6% on average. Its competing phases and elements may have used any of our builds. Put on one zero, their energies agreed within 0.13 meV per atom in nine of ten, but about one magnetic run in fifty ended in another state."}, "notes": ["A learned potential took the relaxation's first steps, and DFT finished it. No distortion of lower symmetry was looked for, except any that an order of spins or orbitals brings, so the crystal may be unstable against one.", "The values with spin–orbit coupling rest on a further run, with no atom moved. All the others leave it out.", "The hull is built from a list of measured and predicted phases of these elements, in the same method. Most of those were relaxed by a learned potential and then loosely by DFT, which in a few left the potential's cell as it was.", "In our tests the cohesive energies of 22 transition metals missed by 0.4 eV per atom on average, and a compound carries its elements' errors in proportion.", "A label such as Na1 counts that element's sites, in the structure's order.", "The formation energy is relative to bcc Na, hcp Hf, trigonal Se and orthorhombic S₈.", "Our list of phases has no other structure of this formula, so none was compared.", "The gap in r²SCAN is typically 20 to 30% too narrow, by our tests."], "structure": {"cell": {"a": 6.858, "b": 11.75, "c": 7.118, "beta": 108.7}, "sites": [["Na", "2a", 0, 0, 0], ["Na", "2d", 0, 0.5, 0.5], ["Na", "4g", 0, 0.3479, 0], ["Hf", "4h", 0, 0.1619, 0.5], ["Se", "8j", 0.2441, 0.1807, 0.2729], ["S", "4i", 0.206, 0, 0.7144]], "relaxed_in": "r²SCAN", "before_relaxation": {"source": "a calculated one from the Open Quantum Materials Database", "space_group": "C2/m", "cell": {"a": 6.866, "b": 11.792, "c": 7.156, "beta": 108.59}, "sites": [["Na", "2a", 0, 0, 0], ["Na", "2d", 0, 0.5, 0.5], ["Na", "4g", 0, 0.3478, 0], ["Hf", "4h", 0, 0.1612, 0.5], ["Se", "8j", 0.2448, 0.1809, 0.273], ["S", "4i", 0.206, 0, 0.7144]]}}, "values": {"formation_energy_eV_per_atom": -1.593, "energy_above_hull_meV_per_atom": 4, "cohesive_energy_eV_per_atom": 4.35, "band_gap_eV": 2.01, "gap_is_direct": true, "least_direct_gap_eV": 2.01, "density_g_per_cm3": 5.07, "volume_Å3_per_atom": 22.64, "magnetic_order": "none", "formation_energy_with_spin_orbit_eV_per_atom": -1.591, "band_gap_with_spin_orbit_eV": 1.91, "least_direct_gap_with_spin_orbit_eV": 1.98, "dimensions_of_bonding": 3, "is_polar": false, "nearest_neighbours_Å": {"Hf–S": 2.56, "Hf–Se": 2.68, "Na–S": 2.82, "Na–Se": 2.89}, "neighbours": {"Na1": "2 S at 2.82 Å and 4 Se at 3.00 Å [NaS₂Se₄ octahedron, angles 81 to 99°]", "Na2": "2 S at 2.89 Å and 4 Se at 2.89 Å [NaS₂Se₄ octahedron, angles 84 to 96°]", "Na3": "4 Se (2 at 2.89 and 2 at 3.03 Å) and 2 S at 2.96 Å [NaSe₄S₂ octahedron, angles 80 to 106°]", "Hf": "2 S at 2.56 Å and 4 Se (2 at 2.68 and 2 at 2.70 Å) [HfS₂Se₄ octahedron, angles 84 to 95°]", "Se": "2 Hf at 2.68 and 2.70 Å and 4 Na (2 at 2.89, 1 at 3.00 and 1 at 3.03 Å)", "S": "2 Hf at 2.56 Å (96° apart) and 4 Na (1 at 2.82, 1 at 2.89 and 2 at 2.96 Å)"}, "shortest_distances_of_other_pairs_Å": {"Na–Na": 3.57, "Hf–Hf": 3.8, "Na–Hf": 3.92}, "lowest_mixture_of_other_formulas": [{"formula": "Na2HfSe3", "space_group": "C2/m", "share_of_atoms": 0.667, "formation_energy_eV_per_atom": -1.535, "structure_is_by_analogy": true}, {"formula": "Na2HfS3", "space_group": "C2/m", "share_of_atoms": 0.333, "formation_energy_eV_per_atom": -1.72, "structure_is_by_analogy": true}], "energy_above_that_mixture_meV_per_atom": 4}, "notes_on_the_results": {"notes": ["Through their 4 Se and 2 S, Na1 and Na3 each share edges with 8 Na and 4 Hf, and corners with 2 Na (Na–S/Se–Na 167 to 172°) and 4 Hf. Through its 4 Se and 2 S, Na2 shares edges with 6 Na and 6 Hf, and corners with 6 Na (Na–S/Se–Na 167 to 172°). Through its 4 Se and 2 S, Hf shares edges with 9 Na and 3 Hf, and corners with 6 Na.", "No moments survive from a start with parallel spins.", "The band gap is direct, at the zone-boundary point k = (0, 1, 0). The valence bands are as high at Γ, to within 0.01 eV. Here k is in the reciprocal axes of the conventional cell."]}, "run_times": {"relaxation_and_ground_state": ["The learned potential PET-MAD, first guess at the structure, which DFT may not use (12 atoms): 10 s on 4 vCPUs (Intel Xeon).", "r²SCAN single point, 3 runs (12 atoms): from 12 s (3×3×3 k-mesh) to 27 s (160 k-points) on 4 vCPUs (Intel Xeon), summing to 60 s.", "r²SCAN relaxation (12 atoms, 32 k-points, 5 steps): 17 s on 4 vCPUs (Intel Xeon).", "r²SCAN single point with band energies (12 atoms, 32 k-points, bands at 83 k-points): 7 s on 16 vCPUs (AMD EPYC).", "r²SCAN single point with band energies (12 atoms, 32 k-points, bands at 21 k-points): 21 s on 4 vCPUs (Intel Xeon).", "r²SCAN+SOC single point with band energies (12 atoms, 3×3×3 k-mesh, bands at 10 k-points): 9 s on 16 vCPUs (AMD EPYC).", "Together these used 11 vCPU-minutes."]}}